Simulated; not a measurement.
{"formula": "RbCuZrSe3", "space_group": "Cmcm", "property": "the gap, split-off energies, and Rashba and valley splittings of an insulator", "method": {"name": "a study of the band edges with spin–orbit coupling, starting from the crystal as relaxed in r²SCAN+rVV10", "program": "dft", "settings": {"functional": "r2SCAN"}, "run_in": "r²SCAN with spin–orbit coupling", "as_run": ["The DFT code calculated the crystal again in r²SCAN with spin–orbit coupling, self-consistently and with no atom moved."], "in_general": "The DFT code finds the band edges self-consistently with spin–orbit coupling, on the ground state's structure. A Rashba or other linear coefficient is half the slope at which the spins' branches part, from where time reversal joins them. In r²SCAN, split-off energies lie typically 5% under the measurements in Carrier and Wei (arXiv:cond-mat/0403409). One giant Rashba splitting matches Sakano's photoemission (arXiv:1205.3005). The gaps are too narrow. The DFT code gives the levels and spins. Our own scripts take their differences and slopes, and take the crystal field out of a split-off energy by Hopfield's model."}, "notes": ["The DFT code calculated the crystal again in r²SCAN with spin–orbit coupling, self-consistently and with no atom moved.", "The crystal has an inversion, which with time reversal keeps every level twofold, so no band's spins are split."], "structure": {"cell": {"a": 3.891, "b": 15.067, "c": 10.187}, "sites": [["Rb", "4c", 0, 0.2543, 0.25], ["Cu", "4c", 0, 0.5346, 0.25], ["Zr", "4a", 0, 0, 0], ["Se", "4c", 0, 0.9374, 0.25], ["Se", "8f", 0, 0.3791, 0.5518]], "relaxed_in": "r²SCAN+rVV10", "starting_structure": "a calculated one from the Alexandria database"}, "values": {"band_gap_with_spin–orbit_coupling_in_r²SCAN_in_eV": 0.47, "split-off_energy_of_the_valence_edge_in_r²SCAN_in_eV": null, "spin_splitting_at_the_valence_edge_in_r²SCAN_in_meV": 0, "linear_coefficient_of_the_valence_edge's_spin_splitting_in_r²SCAN_in_eV_Å": 0, "share_of_Rashba's_pattern_in_the_valence_edge's_spins_in_r²SCAN_in_%": 0, "share_of_the_valence_edge's_spins_on_one_axis_in_r²SCAN_in_%": null, "overall_share_of_the_valence_edge's_spins_on_one_axis_in_r²SCAN_in_%": null, "split-off_energy_of_the_conduction_edge_in_r²SCAN_in_eV": null, "spin_splitting_at_the_conduction_edge_in_r²SCAN_in_meV": 0, "linear_coefficient_of_the_conduction_edge's_spin_splitting_in_r²SCAN_in_eV_Å": 0, "share_of_Rashba's_pattern_in_the_conduction_edge's_spins_in_r²SCAN_in_%": 0, "share_of_the_conduction_edge's_spins_on_one_axis_in_r²SCAN_in_%": null, "overall_share_of_the_conduction_edge's_spins_on_one_axis_in_r²SCAN_in_%": null, "valley_splitting_of_the_valence_edge_in_r²SCAN_in_meV": 0}, "notes_on_the_results": {"notes": ["Band gap with the coupling: 0.47 eV, direct, at Γ, against 0.49 eV without it.", "Without the coupling, neither edge is a threefold level that lies clear of the other bands, so no split-off energy is given."]}, "run_times": {"this_calculation": ["r²SCAN single point, 2 runs (12 atoms): 22 s (48 k-points) and 30 s (144 k-points) on 4 vCPUs (Intel Xeon).", "r²SCAN single point with band energies (12 atoms, 80 k-points, bands at 99 k-points): 20 s on 16 vCPUs (AMD EPYC).", "r²SCAN single point with band energies (12 atoms, 80 k-points, bands at 8 k-points): 15 s on 4 vCPUs (Intel Xeon).", "r²SCAN+SOC single point with band energies (12 atoms, 81 k-points, with a search for the band edges over many further k-points): 14 s on 16 vCPUs (AMD EPYC).", "Together these used 14 vCPU-minutes."]}}